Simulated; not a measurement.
{"formula": "Ba2CaAl2P4", "space_group": "C2/m", "property": "phonon spectrum", "method": {"name": "harmonic phonons by finite displacements in r²SCAN+rVV10", "program": "The DFT code for the forces and phonopy 4.13 for the interpolation, with our own scripts for the force constants and sums", "known_error": "In our tests of r²SCAN on insulators without moments, the highest optical frequency at Γ, without any longitudinal shift, was typically 1.3% from the measured one (91 crystals) and the entropy at 298 K 1.2% (62), with nine in ten within about 6 and 4%, but one soft polar mode was 30% too low."}, "notes": ["The force constants are from frozen waves at 6 distinct wavevectors, on a superlattice that is at least 8 Å across.", "The LO–TO splitting is from Born charges and ε∞ found by perturbation theory with r²SCAN.", "The optical frequencies at Γ are without the shift of the longitudinal modes.", "On a superlattice under 10 Å across the displacements may be off by 5% or more, since it has few of the long waves on which they rest.", "The sums over the modes are given whether or not the crystal survives to each temperature, and leave out anharmonicity and thermal expansion.", "An instability between the calculated wavevectors could be missed, as could a weak one to a uniform strain.", "The Debye temperature is that of a Debye spectrum with the same mean frequency, and can lie far from the usual one, which rests on the sound waves.", "The dispersion's lines are in the reciprocal axes of the conventional cell, and run from Γ up to the wave that doubles the primitive cell. A point with * is interpolated, which is least sure for the lowest branches, and can make a real mode imaginary. At ζ = 0 the longitudinal modes have their shift for that direction. On a superlattice under 10 Å across, a low mode with * can be off by half or more, as one was in our test of HfVGe.", "Wavevectors q are in the reciprocal axes of the conventional cell."], "caution": "The crystal's structure or ground state is in some doubt; see the notes after the results.", "values": {"has_imaginary_modes": false, "highest_frequency_cm-1": 470, "optical_frequencies_at_gamma_cm-1": [57, 78, 90, 94, 102, 129, 153, 159, 165, 172, 188, 191, 217, 245, 251, 258, 284, 298, 304, 317, 320, 354, 432, 450], "highest_longitudinal_frequency_at_gamma_cm-1": 470, "frequencies_at_zone_boundary_cm-1": {"q = (0, 0, 1/2)": [40, 58, 59, 59, 78, 86, 99, 102, 128, 152, 154, 169, 173, 191, 201, 215, 245, 254, 266, 284, 298, 305, 316, 320, 360, 445, 460], "q = (1, 0, 0)": [49, 53, 53, 69, 82, 92, 113, 119, 123, 133, 146, 155, 185, 186, 211, 226, 245, 249, 260, 281, 304, 306, 316, 319, 367, 445, 467], "q = (1, 0, 1/2)": [52, 52, 55, 73, 82, 84, 111, 113, 123, 133, 149, 157, 174, 186, 211, 226, 242, 245, 269, 290, 302, 308, 316, 320, 373, 420, 463], "q = (1/2, 1/2, 0)": [64, 73, 74, 90, 97, 98, 141, 149, 157, 164, 175, 181, 210, 212, 216, 228, 256, 265, 272, 279, 282, 306, 307, 353, 355, 409, 427], "q = (1/2, 1/2, 1/2)": [65, 65, 74, 90, 95, 101, 143, 147, 161, 164, 174, 182, 207, 212, 224, 225, 251, 263, 275, 277, 281, 308, 308, 351, 352, 414, 420]}, "dispersion_cm-1": {"(ζ, 0, 0)": {"ζ = 0": [0, 0, 0, 57, 78, 92, 95, 102, 137, 153, 163, 165, 172, 191, 204, 217, 245, 258, 261, 284, 302, 304, 317, 320, 373, 450, 462], "ζ = 1/2*": [33, 33, 53, 56, 77, 98, 99, 104, 130, 138, 154, 176, 178, 182, 214, 216, 245, 254, 260, 282, 301, 306, 317, 319, 370, 447, 465], "ζ = 1": [49, 53, 53, 69, 82, 92, 113, 119, 123, 133, 146, 155, 185, 186, 211, 226, 245, 249, 260, 281, 304, 306, 316, 319, 367, 445, 467]}, "(0, ζ, 0)": {"ζ = 0": [0, 0, 0, 57, 78, 90, 102, 105, 129, 153, 159, 165, 172, 188, 191, 217, 251, 258, 265, 284, 299, 304, 317, 354, 377, 432, 450], "ζ = 1/2*": [64, 73, 74, 91, 97, 97, 144, 148, 151, 171, 175, 178, 206, 212, 221, 226, 255, 268, 270, 277, 283, 307, 307, 352, 356, 409, 426], "ζ = 1": [49, 53, 53, 69, 82, 92, 113, 119, 123, 133, 146, 155, 185, 186, 211, 226, 245, 249, 260, 281, 304, 306, 316, 319, 367, 445, 467]}, "(0, 0, ζ)": {"ζ = 0": [0, 0, 0, 57, 78, 90, 95, 102, 149, 153, 165, 170, 172, 190, 191, 217, 245, 258, 262, 284, 300, 304, 317, 320, 354, 450, 459], "ζ = 1/4*": [27, 31, 57, 60, 73, 89, 91, 100, 143, 154, 161, 167, 173, 189, 198, 216, 245, 256, 264, 284, 299, 304, 316, 320, 357, 447, 460], "ζ = 1/2": [40, 58, 59, 59, 78, 86, 99, 102, 128, 152, 154, 169, 173, 191, 201, 215, 245, 254, 266, 284, 298, 305, 316, 320, 360, 445, 460]}}, "density_of_states": {"bin_width_cm-1": 25, "percent_of_modes": [0, 1, 11, 10, 3, 7, 9, 7, 7, 6, 9, 7, 7, 1, 6, 0, 3, 3, 1]}, "mean_frequency_cm-1": 211, "mean_frequency_by_element_cm-1": {"Ba": 82, "Ca": 187, "Al": 284, "P": 244}, "debye_temperature_of_the_mean_frequency_K": 404, "widest_gap_cm-1": 25, "branch_groups": [{"branches": 25, "range_cm-1": [0, 381], "kinetic_energy_percent": {"P": 45, "Ba": 24, "Al": 19, "Ca": 12}}, {"branches": 2, "range_cm-1": [406, 470], "kinetic_energy_percent": {"Al": 61, "P": 38}}], "zero_point_energy_meV_per_atom": 39.2, "vibrational_free_energy_meV_per_atom": {"50 K": 39, "100 K": 35, "200 K": 19, "298 K": -7, "600 K": -128, "1000 K": -348}, "vibrational_entropy_J_per_K_mol_atoms": {"50 K": 3.1, "100 K": 9.5, "200 K": 21.2, "298 K": 29.8, "600 K": 46.3, "1000 K": 58.8}, "isochoric_heat_capacity_J_per_K_mol_atoms": {"50 K": 5.9, "100 K": 13.1, "200 K": 20.2, "298 K": 22.5, "600 K": 24.3, "1000 K": 24.7}, "isochoric_specific_heat_at_298_K_J_per_g_K": 0.411, "mean_on_site_force_constant_N_per_m": {"Ba": 63, "Ca": 91, "Al": 147, "P": 122}, "rms_displacement_along_one_axis_at_298_K_Å": {"Ba": 0.103, "Ca": 0.094, "Al": 0.089, "P": 0.089}, "rms_displacement_along_one_axis_at_0_K_Å": {"Ba": 0.041, "Ca": 0.051, "Al": 0.052, "P": 0.051}, "rms_displacement_by_axis_at_298_K_Å": {"Ba": {"a": 0.102, "b": 0.103, "c": 0.104}, "Ca": {"a": 0.097, "b": 0.088, "c": 0.092}, "Al": {"a": 0.088, "b": 0.086, "c": 0.095}, "P": {"a": 0.091, "b": 0.087, "c": 0.09}}}, "structure": {"cell": {"a": 15.568, "b": 4.015, "c": 7.581, "beta": 109.69}, "sites": [["Ba", "4i", 0.1233, 0, 0.5421], ["Ca", "2a", 0, 0, 0], ["Al", "4i", 0.329, 0, 0.0229], ["P", "4i", 0.2109, 0, 0.1747], ["P", "4i", 0.4723, 0, 0.2469]], "relaxed_in": "r²SCAN+rVV10", "starting_structure": "a calculated one from the Alexandria database"}, "ground_state": {"method": "r²SCAN+rVV10", "program": "dft", "energy_above_hull_meV_per_atom": 6, "magnetic_order": "none"}, "notes_on_the_results": {"notes": ["The zone's boundary is listed only where a wave doubles the cell. The softest mode there has 69% of its kinetic energy on Ba and 16% on P, and moves the atoms mostly along b. Ba moves furthest.", "The remaining notes are on the crystal's structure and ground state.", "At its size, the gap in r²SCAN+rVV10 is typically 20 to 40% too narrow, by our tests, and can be under half the real one."]}, "run_times": {"this_property": ["r²SCAN+rVV10 single point, 81 runs: from 8 s (9 atoms, 288 k-points) to 35 s (18 atoms, 144 k-points) on 16 vCPUs, summing to 26 min.", "r²SCAN DFPT permittivity and Born charges with their ground state (9 atoms, 200 k-points, 945-point k-mesh for the density and further k-points of its own for the field's response): 68 s on 16 vCPUs (AMD EPYC).", "phonopy, phonon spectrum and thermal properties from given force constants (9 atoms): 3 s on 4 vCPUs (AMD EPYC).", "phonopy, phonon density of states from given force constants (9 atoms): 2 s on 4 vCPUs (AMD EPYC).", "phonopy, phonon dispersion from given force constants (9 atoms): 2 s on 4 vCPUs (AMD EPYC).", "Together these used 7.1 vCPU-hours."]}}